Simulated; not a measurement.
{"formula": "Bi2P4O13", "space_group": "C2/c", "property": "point defect", "of": {"defect": "Mg on Bi's site"}, "method": {"name": "r²SCAN supercell at one k-point, searched from several starting structures in PBEsol, corrected for its size, and set against HSE06's band edges", "program": "VASP 6.6.1, with our DFT code for the band edges and the permittivity, and pydefect 0.10.1 for the correction", "known_error": "Twenty-four acceptors' levels were 0.26 eV from measured ones on average, and mostly too deep, and localised holes were up to 0.8 eV too deep; formation energies were 0.5 eV off for Schottky and Frenkel pairs, nearly all in halides, and a like calculation of neutral oxygen vacancies was 0.8 eV off."}, "notes": ["Charges from +1 to −1 were calculated, in a supercell of 114 atoms whose images lie 12.0 Å apart. There, at one mean-value k-point, away from Γ, VASP relaxed eight defect structures with PBEsol, and then, with r²SCAN, the best at each charge that the defect held. A relaxation stops, often at its first step in the second functional, once it is predicted to gain under 4 meV more in the first or 8 meV in the second, and that gain is counted. One that runs out of steps may have up to 50 meV left. The size correction (after Kumagai and Oba) uses a static permittivity of 10.0 to 17.5 by axis.", "Only the nearest neighbours are listed, so longer bonds may be left out. In such a compound of Bi, HSE06's gap may be too wide as well as too narrow, and the levels' depths err with it. The edges' error also passes into the formation energies of charged states, and of those with a shallow or localised carrier.", "The remaining notes are on the crystal's structure and ground state.", "With spin–orbit coupling a gap in r²SCAN is usually too narrow, so it needn't be nearer the real one than the gap without."], "caution": "Some of these results are doubtful; see the notes after them.", "values": {"host_band_gap_eV": 6.33, "stable_charges": [0, -1], "further_charges_may_be_stable": true, "transition_levels": [{"charges": "0/-1", "above_valence_band_eV": 1.4, "below_conduction_band_eV": 4.94, "kind": "hole localised at the defect"}], "formation_energy_with_fermi_level_at_valence_band_top_eV": {"0": 2.56, "-1": 3.96}, "formation_energy_with_fermi_level_in_mid_gap_eV": 0.79, "growth_for_these_energies": {"favours_the_defect": "most", "chemical_potentials_from_elements_at_0_K_eV": {"Mg": -6.38, "Bi": -2.96}, "in_equilibrium_with": ["O₂ gas at 1000 K and 1 bar", "solid MgP₂O₆ from the Materials Project"]}, "unpaired_electrons": {"0": 1, "-1": 0}, "capture_of_a_carrier": {"charge_before": 0, "captures": "electron", "zero_phonon_line_eV": 4.94, "relaxation_energy_eV": 1.46, "mean_phonon_energy_meV": 73, "huang_rhys_factor": null, "classical_barrier_to_nonradiative_capture_eV": 2.07, "emission_peak_if_radiative_eV": 3.48, "emission_width_at_300_K_eV": 0.82}}, "structure": {"cell": {"a": 12.035, "b": 6.906, "c": 13.291, "beta": 106.4}, "sites": [["Bi", "8f", 0.1963, -0.0003, 0.0597], ["P", "8f", 0.0105, 0.3569, 0.3632], ["P", "8f", 0.2303, 0.4942, 0.1592], ["O", "4e", 0, 0.267, 0.25], ["O", "8f", 0.0018, 0.1941, 0.4343], ["O", "8f", 0.0966, 0.4994, 0.1569], ["O", "8f", 0.112, 0.4926, 0.3935], ["O", "8f", 0.1999, 0.0061, 0.7272], ["O", "8f", 0.2476, 0.1802, 0.9025], ["O", "8f", 0.249, 0.3276, 0.5988]], "relaxed_in": "r²SCAN", "starting_structure": "a measured one from the Crystallography Open Database"}, "ground_state": {"method": "r²SCAN", "program": "our DFT code", "energy_above_hull_meV_per_atom": 0, "magnetic_order": "none"}, "notes_on_the_results": {"notes": ["Aligned by the mean electrostatic potential, HSE06's valence-band top lies 0.78 eV below r²SCAN's, and its conduction-band bottom 0.23 eV above r²SCAN's, whose gap is 5.32 eV with the supercell's settings. These values leave out spin–orbit coupling, which narrows the ground state's gap by 1.00 eV. Unless it is said below, a deep level stays put while those edges move, so its depth changes by that edge's shift.", "At the level (0/−1) the hole is localised on a single O (one with 1 Bi and 1 P neighbours). Its energy is taken from the orbital that it empties, in the distorted cell with that orbital filled, since r²SCAN would spread it out, and moves with the valence-band top from r²SCAN to HSE06. It isn't known whether the defect can turn positive, since no starting structure put a second hole into the first one's distortion.", "At a charge of −1, it has 5 O at 1.93 to 2.78 Å, where Bi had 6 O at 2.21 to 2.66 Å (of which 1 O is now 2.87 Å away), and lies 0.5 Å off the site. At a charge of 0 the defect has the localised hole. 65% of its orbital is on one O, with 28% in all on two more O nearby. The first O's bond to P, of 1.51 Å, lengthens by 0.04 Å, and its bond to Bi, of 2.24 Å, lengthens by 0.27 Å. The O moves 0.22 Å relative to those neighbours.", "At a charge of 0 the defect can capture an electron from the conduction-band bottom, which frees 4.94 eV. The atoms then move, by 5.1 amu^½ Å in mass-weighted distance, and give 1.46 eV to phonons, so the emission peaks at 3.48 eV. Of that relaxation, 0.42 eV is the correction for the cell's size, mostly for the ions' polarisation beyond it. The motion and its forces are only those within the cell. By the forces that set off that motion, the phonons' mean energy is 73 meV, and so the Huang–Rhys factor is 20. That makes the band 0.77 eV wide at half its height in the cold, and 0.82 eV at 300 K. The two states' parabolas cross 2.1 eV up, which is the classical barrier to capture without light. Any error in HSE06's gap passes into these energies. Stiff modes rule the phonons' mean energy, and far softer ones the atoms' motion, so that Huang–Rhys factor can't be trusted. The electron is taken from its band's edge, though by this method it first traps itself in this crystal, by 1.31 eV, which would lower the zero-phonon line by as much. In our tests in GaN, this method's emission peaks were 0.15 to 0.9 eV too low.", "By this method a hole also traps itself in the perfect crystal, by 0.93 eV, so no more than the rest of its depth binds it to the defect.", "O₂ is taken as no richer than at 1000 K and 1 bar, and all else is at 0 K. With the Fermi level less than 2.38 eV below the conduction-band bottom its energy is below zero, so it would form until it had pushed the Fermi level back.", "The remaining notes are on the crystal's structure and ground state.", "Without spin–orbit coupling, a wide gap in r²SCAN of an oxide of Bi is typically within about 10% of the measured edge of absorption."]}, "run_times": {"this_property": ["Our DFT code, r²SCAN single point (38 atoms, 24 k-points): 23 s on 4 vCPUs (AMD EPYC).", "Our DFT code, r²SCAN single point (38 atoms, 72 k-points): 15 s on 16 vCPUs (AMD EPYC).", "Our DFT code, HSE06 single point with band energies (38 atoms, 15 k-points, bands at 5 k-points): 4.8 min on 16 vCPUs (AMD EPYC).", "Our DFT code, r²SCAN single point with band energies (38 atoms, 50 k-points, bands at 4 k-points): 34 s on 4 vCPUs (Intel Xeon 6975P-C).", "Our DFT code, r²SCAN DFPT Γ-point phonons, permittivity and Born charges with their ground state (38 atoms, 24 k-points, further k-points of its own for the field's response): 2.4 min on 16 vCPUs (AMD EPYC).", "pydefect, finite-size charge corrections, 16 runs: 2 to 4 s each on 4 vCPUs, summing to 43 s.", "Its runs, timed or not, include those on the perfect crystal, and any on an element, but not those behind its hull of competing phases."]}}